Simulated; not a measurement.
{"formula": "K2YbNb6Cl18", "space_group": "R-3", "property": "magnetic ground state among collinear orders", "method": {"name": "r²SCAN", "program": "dft", "known_error": "On compounds of Ce, Yb and the actinides in our tests, it told rightly whether a magnet has a net moment or is an antiferromagnet in 29 of 41, and gave moments to 30 of 43 that have no magnetic order. Its competing phases and elements may have used any of our builds. Put on one zero, their energies agreed within 0.13 meV per atom in nine of ten, but about one magnetic run in fifty ended in another state."}, "notes": ["The moments are spins alone, and a site's is that within a sphere whose radius is about 0.4 of its atom's shortest bond.", "The polarisation is averaged over about 0.1 eV, and is negative since it favours the spin of the negative moments.", "r²SCAN binds trivalent Yb too weakly, by about 0.6 eV for each Yb atom beyond its usual error, and divalent YbCl₂ by 0.4, in our tests against measurement.", "r²SCAN can give a metal moments that are too large, or that the real one lacks, and can choose the wrong order."], "caution": "Some of these results are doubtful; see the notes after them.", "values": {"magnetic_order": "ferrimagnetic", "kind_of_order_is_decided_in_this_method": false, "net_moment_μB_per_formula_unit": 0.0, "site_moments_μB": {"Yb": 0.29, "Nb": [0.04, -0.18]}, "spin_polarisation_at_fermi_level_percent": -87, "whole_band_gap_of_the_insulating_spin_eV": 0.78, "list_of_orders": [{"order": "parallel spins on Nb with Yb opposed", "energy_meV_per_magnetic_atom": -0.7}, {"order": "spins opposed in all of the Nb–Nb pairs at 6.50 Å and none of the Nb–Yb pairs at 4.93 Å (0.1 μB on Nb)", "energy_meV_per_magnetic_atom": -0.3}, {"order": "parallel spins (0.1 μB on Nb)", "energy_meV_per_magnetic_atom": -0.2}, {"order": "parallel spins on Yb (no moment on Nb)", "energy_meV_per_magnetic_atom": 0}]}, "structure": {"cell": {"a": 9.318, "c": 25.743}, "sites": [["K", "6c", 0, 0, 0.2773], ["Yb", "3a", 0, 0, 0], ["Nb", "18f", 0.038, 0.1969, 0.5463], ["Cl", "18f", 0.0343, 0.2554, 0.9396], ["Cl", "18f", 0.0446, 0.2317, 0.39], ["Cl", "18f", 0.0582, 0.247, 0.1671]], "relaxed_in": "r²SCAN", "starting_structure": "a guess, made by putting other elements into another crystal's structure, and relaxing or resizing it with learned potentials"}, "ground_state": {"method": "r²SCAN", "program": "dft", "energy_above_hull_meV_per_atom": 0}, "notes_on_the_results": {"notes": ["By their coarse meshes of k-points, the list's energies can be several meV off.", "The magnetic order is undecided, since the lowest states are too close to rank with confidence. One of them has a net moment of 0.6 μB per formula unit, and the values are for another. Spins are parallel out to 4.13 Å, and opposed in all of the Nb–Yb pairs at 4.93 Å and in none of the Nb–Nb pairs at 6.49 Å.", "This is the lowest state found from 20 collinear starts. The list's distances and energies, per magnetic atom, are from rougher runs with fewer k-points, on the structure relaxed from parallel spins. The lowest of them is this state. The list leaves out further states, from +0.3 up. The atoms that count as magnetic here are all of the Yb and 1/3 of the Nb.", "The ground state's Fermi level lies less than 0.1 eV above a gap of about 0.3 eV, with 1 electron between them for every 27 atoms. It is a half-metal, with its gap in the spin of the positive moments. The polarisation's average reaches an edge of that gap, so the polarisation isn't a half-metal's 100% in the other spin, and the crystal may only be near one. r²SCAN puts ytterbium's filled 4f states too high, which often closes a gap, and then makes its magnetic order and spin polarisation unreliable. In that functional the crystal's electrons nearly fill whole bands, so the real one may well be a semiconductor.", "Its bands and formation energy have no values with spin–orbit coupling, since the further runs for that didn't find the crystal's magnetic state again.", "The sizes of their spin moments in μB with the coupling, and in brackets without it, are: Yb 0.20 (0.29), Nb 0.05 to 0.20 (0.04 to 0.18), net 0.11 (0.00) per formula unit.", "Its moment on Yb probably comes from its 4f states lying too high, since divalent Yb has none."]}}